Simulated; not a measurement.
{"formula": "La3Pt4Cu2", "space_group": "C2/m", "property": "orbital make-up of the electronic states", "method": {"name": "r²SCAN, with Löwdin's projections of the states", "program": "our DFT code", "known_error": "In our tests on 61 crystals, our DFT code and VASP agreed within 0.05 eV on a centre and 1 point on a share nine times in ten, but another choice of orbitals often changes a share by 10 to 60% of itself, and typically moves a centre by 0.1 eV, or by 0.3 for an early metal's d and 0.7 for a metal's p."}, "notes": ["Our DFT code projects the states on free atoms' orbitals, made orthogonal by Löwdin's method, and our own script averages over energy, so counts and shares are approximate.", "A shell's centre is the mean energy of the middle 80% of its filled states, over all its element's atoms, and its marks are the means around their 10% and 90% points. Its count includes its share of the bonds, so a formally empty shell has one too.", "Energies are from the Fermi level, and states are counted down to −12 eV, or −17 for La 5d. A shell may have gaps between its marks, so its centre is a mean and needn't be a level. Weight in a distant band can pull a mark far out, and the centre too.", "Densities of states are of both spins, and are converged to about 5%, except beside narrow peaks and in dips. Those at the Fermi level are averaged over about 0.1 eV, so beside a steep edge they take in its tail.", "The rest of the states lies in shells that aren't named, such as most elements' outer s, or in no orbital, as between the atoms. Most metals' empty p shells aren't projected on, so their neighbours' counts and shares take in part of that weight.", "The d shell of La is wide enough to take in part of the neighbours' states, so its weight in the filled states and at the Fermi level can be too high.", "The f shell of La is empty in the free atom, so its count is mixed in from other states, and its weight in the filled states and at the Fermi level depends much on the projection.", "These states are calculated without spin–orbit coupling, which would split Pt 5d."], "structure": {"cell": {"a": 11.035, "b": 4.371, "c": 8.643, "beta": 108.98}, "sites": [["La", "2a", 0, 0, 0], ["La", "4i", 0.3352, 0, 0.3281], ["Pt", "4i", 0.0637, 0, 0.3879], ["Pt", "4i", 0.288, 0, 0.9346], ["Cu", "4i", 0.3859, 0, 0.7139]], "relaxed_in": "r²SCAN", "starting_structure": "a calculated one from the Alexandria database"}, "values": {"filled_shells": {"La 5d": {"electrons_per_atom": 2.0, "centre_eV": -3.12, "lower_mark_eV": -5.3, "upper_mark_eV": -0.6}, "La 4f": {"electrons_per_atom": 0.2, "centre_eV": -2.45, "lower_mark_eV": -4.4, "upper_mark_eV": -0.5}, "Pt 5d": {"electrons_per_atom": 9.1, "centre_eV": -3.23, "lower_mark_eV": -4.6, "upper_mark_eV": -1.6}, "Cu 3d": {"electrons_per_atom": 9.7, "centre_eV": -2.9, "lower_mark_eV": -4.2, "upper_mark_eV": -1.7}}, "states_at_the_fermi_level_per_eV_per_atom": 0.43, "mean_states_per_eV_per_atom_in_ranges_from_the_fermi_level": {"−1.5 to 0 eV": 0.4, "−0.3 to 0 eV": 0.41, "0 to 0.3 eV": 0.59, "0 to 1.5 eV": 0.75}, "shares_at_the_fermi_level_percent": {"La 5d": 41, "Pt 5d": 22, "Cu 3d": 6, "La 4f": 4, "the rest": 27}, "states_at_the_fermi_level_per_eV_per_atom_of_its_element": {"La 5d": 0.53, "La 4f": 0.051, "Pt 5d": 0.22, "Cu 3d": 0.12}}, "ground_state": {"method": "r²SCAN", "program": "our DFT code", "energy_above_hull_meV_per_atom": 52, "magnetic_order": "none"}, "notes_on_the_results": {"notes": ["Within 1.5 eV of the Fermi level the density of states, per eV and atom and averaged over about 0.1 eV, is highest (1.04) at the upper end of that range. Within 1.5 eV of the Fermi level it is lowest (0.057) at −1.20 eV."]}, "run_times": {"this_property": ["Our DFT code, r²SCAN single point with density of states (9 atoms, 405 k-points, 2,048-point k-mesh for the density of states): 49 s on 16 vCPUs (AMD EPYC)."]}}